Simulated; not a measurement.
{"formula": "Ba4Pd3Ga", "space_group": "Pmm2", "property": "plasma frequency and Fermi velocity", "method": {"name": "r²SCAN", "program": "The DFT code and BoltzTraP2 26.3.1", "known_error": "In our tests on 28 metals, its plasma frequencies missed the measured ones by 13% in the median and were mostly too high, most of all in the magnets Fe and FeSn, at 1.7 and 2.6 times the measured."}, "notes": ["BoltzTraP2 interpolated the bands from 990 irreducible k-points. The sums over the Fermi surface are at 300 K, without spin–orbit coupling. The plasma frequency is Drude's, unscreened. All electrons are taken to have one mean free path λ, which isn't calculated. Correlations that make electrons heavier are left out."], "values": {"plasma_frequency_eV": 2.47, "rms_fermi_velocity_1e5_m_per_s": 3.67, "resistivity_times_mean_free_path_1e-16_ohm_m2": 33.6, "lowest_plasma_frequency_eV": 1.48, "highest_plasma_frequency_eV": 3.1, "resistivity_times_mean_free_path_along_best_axis_1e-16_ohm_m2": 24.7, "resistivity_times_mean_free_path_along_worst_axis_1e-16_ohm_m2": 67.4}, "structure": {"cell": {"a": 4.543, "b": 4.688, "c": 12.135}, "sites": [["Ba", "1a", 0, 0, 0], ["Ba", "1b", 0, 0.5, 0.2956], ["Ba", "1c", 0.5, 0, 0.5148], ["Ba", "1d", 0.5, 0.5, 0.7747], ["Pd", "1a", 0, 0, 0.7129], ["Pd", "1b", 0, 0.5, 0.5737], ["Pd", "1c", 0.5, 0, 0.1882], ["Ga", "1d", 0.5, 0.5, 0.0966]], "relaxed_in": "r²SCAN", "starting_structure": "a calculated one from the Alexandria database"}, "ground_state": {"method": "r²SCAN", "program": "dft", "energy_above_hull_meV_per_atom": 44, "magnetic_order": "none"}, "notes_on_the_results": {"notes": ["The plasma frequency is 3.10 eV along b, 2.56 along a and 1.48 along c, with a root mean square of 2.47. On their own k-mesh, these sums have 0.56 states per eV and atom at the Fermi level.", "The resistivity times λ is 24.7 × 10⁻¹⁶ Ω m² along b, 29.5 along a and 67.4 along c, with a harmonic mean of 33.6."]}, "run_times": {"this_property": ["r²SCAN single point with band energies (8 atoms, 196 k-points, bands at 64 k-points): 29 s on 4 vCPUs (AMD EPYC).", "r²SCAN single point with band energies, 6 runs (8 atoms, 196 k-points): from 11 s (bands at 150 k-points) to 43 s (bands at 990 k-points) on 16 vCPUs, summing to 2.5 min.", "BoltzTraP2, band interpolation and Boltzmann transport, 4 runs (8 atoms, 5 bands): from 4 s (64 irreducible k-points) to 11 s (990 irreducible k-points) on 4 vCPUs (AMD EPYC), summing to 24 s.", "Together these used 44 vCPU-minutes."]}}